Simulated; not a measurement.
{"title": "First ligand exchange, on Si(100)-(2×1), with one OH and one H on each dimer, and every OH on the same side of the row: HfCl₄ binds at O–H and loses Cl as HCl", "sort": "first ligand exchange", "process": "Steps of this sort occur in a precursor's half-cycle of atomic layer deposition. These molecules and this surface are one of many combinations that were calculated for comparison, and need not be a working process.", "equation": "O–H* + HfCl₄ → O–HfCl₃* + HCl", "notation": "A star marks what is bound to the surface.", "surface": "Si(100)-(2×1), with one OH and one H on each dimer, and every OH on the same side of the row", "molecules": ["HfCl₄, hafnium tetrachloride", "HCl, hydrogen chloride"], "series": [{"series": "on several surfaces: HfCl₄ binds at X–H and loses Cl as HCl", "what_changes": "the surface", "here": "Si(100)-(2×1), with one OH and one H on each dimer, and every OH on the same side of the row"}, {"series": "on Si(100)-(2×1), with one OH and one H on each dimer, and every OH on the same side of the row: MCl₄ binds at O–H and loses Cl as HCl", "what_changes": "the central atom M", "here": "Hf"}, {"series": "on Si(100)-(2×1), with one OH and one H on each dimer, and every OH on the same side of the row: HfL₄ binds at O–H and loses L as HL", "what_changes": "the ligand L", "here": "Cl"}, {"series": "on Si(100)-(2×1), with one OH and one H on each dimer, and every OH on the same side of the row: HfCl₄ loses one Cl after another, the first as it arrives from the gas", "what_changes": "the number of ligands already lost", "here": 0}], "method": {"slab": "The slab was cut from the bulk crystal, with 7 atomic layers and an H-capped back. The lowest 2 layers and their H are held. The best arrangements from annealing with the learned potential PET-MAD-S were at most 0.01 eV lower in DFT. The cell has r²SCAN+rVV10's own lattice constants. For this record DFT relaxed all but the 32 held atoms of the slab's 84 (Si₅₆H₂₄O₄), in a periodic cell of 10.87 by 10.87 Å at 90° (1.18 nm²) that is 27.5 Å high.", "dft": "Plane-wave PAW DFT in our DFT code, with a cutoff of 540 eV (around which the plane waves fade out), a 2×2 mesh of k-points shifted from Γ by 0.5 and 0.5 of a step, Gaussian smearing of 0.01 eV and a dipole correction. Each gas is one molecule in a box, at the same cutoff. Structures were converged on r²SCAN+rVV10's own forces, to 0.03 eV/Å unless a doubt says otherwise, by our optimiser, in which a learned potential only chooses the next point. Each energy is then a single point with a search for lower electronic states, magnetic ones included. The values in HSE06-D3(BJ), rev-vdW-DF2, RPBE and ωB97M-V are such single points on r²SCAN+rVV10's structures, and not those methods' own minima or saddles. RPBE has no dispersion term, so can put a state that dispersion binds, as it does a large adsorbed molecule, far too high.", "search": "Paths were searched with the potential PET-MAD (PET-MAD-S 1.6, learned from r²SCAN without spin), with D3(BJ) added. From 4 choices of reacting atoms it relaxed 190 poses with the bonds half made, tried to climb from 19 of them to saddles, and drove the bonds from 20 other starts, and found 7 paths, repeats included. The choices were of these sorts: at an OH bonded to one Si, with that group's own hydrogen; at an OH bonded to one Si, with that group's own hydrogen, from a start that also touches an OH bonded to one Si. A second learned potential made 135 further searches for saddles and relaxed 200 poses of the adsorbed gas. The path that is given began as the second potential's proposal. 3 of the lowest paths were then tried in DFT. The record gives one that runs downhill from the gas if there is one, and otherwise the lowest, preferring those without side reactions. Each saddle has a negative curvature in DFT, and was followed down on both sides. A lower path, or another reaction altogether, may exist. Any barrier between the gas and the path's start wasn't searched for in DFT.", "zero_point_terms": "They are harmonic, from the vibrations of 8 atoms at and around the reacting bonds, with all the others held. Each is for r²SCAN+rVV10's own states, and needn't suit a method whose value is between others.", "warnings": "The optimiser's points go through the program's interface for dynamics, which can warn of a trajectory's energy whenever the search jumps to an unrelated structure. A real change of electronic state at a given structure shows against its single point, and is then listed as a doubt."}, "known_errors": ["This sort of step missed our check against measurements. Against 4 measured apparent activation energies, of silanes with silica's OH and of water with Al–CH₃, with zero-point terms added, r²SCAN+rVV10 was off by 0.27 eV on average (31% of their mean size), and too low in 2. On the same structures the error was 0.26 eV (30%) in HSE06-D3(BJ), 0.28 eV (33%) in rev-vdW-DF2, 0.48 eV (56%) in RPBE. Of 5 differences over 0.3 eV between those cases, r²SCAN+rVV10 had the right sign in 3, and was off by 0.45 eV (55%) on average. One reference was measured in supercritical CO₂, and one is our slope through two measured rates. No barrier of a metal precursor, or on a nitride, was checked. As a rough test of energies, one molecule's ligand exchanges in r²SCAN+rVV10 released this share of a whole cycle's measured heat, which includes the film's condensation: 72% for Al₂O₃.", "In 97 random steps of this kind, searched with one potential, a second search with twice the tries found a path more than 0.1 eV lower, or one with no barrier, in 16, where barriers averaged 0.9 eV. Three slower ones hadn't ended, and neither search can find a mechanism that wasn't among its routes.", "On our structures, mostly of non-metals, VASP's single points repeated 133 of r²SCAN+rVV10's barriers to 0.008 eV on average (1% of their mean size), and 159 reaction energies to 0.012 eV (1%). A finer k-mesh moved such values by under 0.01 eV on average (under 1%), and by 0.17 eV at most.", "Energies are electronic ones, extrapolated to no smearing, with no zero-point, thermal or entropy terms and no spin–orbit coupling. They hold for this slab and coverage, and the slab's size wasn't varied for this case."], "reacting_bonds": {"site_and_mechanism": "at an OH bonded to one Si, with that group's own hydrogen", "bonds_to_form": ["H84–Cl87", "Hf85–O83"], "bonds_to_break": ["O83–H84"], "bonds_free_to_break_or_stay": ["Hf85–Cl87"]}, "outcome": "One saddle was found on the path. The path's largest rise is from the path's start to the products apart.", "values": [{"quantity": "barrier", "definition": "The energy of the saddle less that of the path's start.", "eV": {"r²SCAN+rVV10": 0.72, "HSE06-D3(BJ)": 0.78, "rev-vdW-DF2": 0.65, "RPBE": 0.58, "ωB97M-V": 0.89}, "agreement": "The slab's 4 methods with dispersion span 0.24 eV, or 33% of r²SCAN+rVV10's value.", "zero_point_term_to_add_eV": {"r²SCAN+rVV10": -0.13}}, {"quantity": "saddle's energy from the gas", "definition": "The energy of the saddle less that of the reactants apart. It's negative where the saddle lies below the gas's level.", "eV": {"r²SCAN+rVV10": -0.51, "HSE06-D3(BJ)": -0.58, "rev-vdW-DF2": -0.38, "RPBE": 0.86, "ωB97M-V": -0.55}, "agreement": "The slab's 4 methods with dispersion agree on the sign, and span 0.20 eV, or 39% of r²SCAN+rVV10's value. RPBE, without dispersion, has the opposite sign to r²SCAN+rVV10.", "zero_point_term_to_add_eV": {"r²SCAN+rVV10": -0.09}}, {"quantity": "reverse barrier", "definition": "The energy of the saddle less that of the path's end.", "eV": {"r²SCAN+rVV10": 0.25, "HSE06-D3(BJ)": 0.28, "rev-vdW-DF2": 0.25, "RPBE": 0.36, "ωB97M-V": 0.29}, "agreement": "The slab's 4 methods with dispersion span 0.04 eV, or 16% of r²SCAN+rVV10's value.", "zero_point_term_to_add_eV": {"r²SCAN+rVV10": -0.04}}, {"quantity": "largest rise", "definition": "Each method's own largest rise from one state to a later one, between the reactants and the products, among the states that it calculated. In r²SCAN+rVV10 it's from the path's start to the products apart.", "eV": {"r²SCAN+rVV10": 0.76, "HSE06-D3(BJ)": 0.78, "rev-vdW-DF2": 0.65, "RPBE": 0.86, "ωB97M-V": 0.89}, "agreement": "The slab's 4 methods with dispersion span 0.24 eV, or 32% of r²SCAN+rVV10's value.", "zero_point_term_to_add_eV": {"r²SCAN+rVV10": -0.15}}, {"quantity": "adsorption energy", "definition": "The energy of the path's start less that of the reactants apart. It's negative where the gas binds, before it reacts. Only places near the reacting sites were searched.", "eV": {"r²SCAN+rVV10": -1.23, "HSE06-D3(BJ)": -1.36, "rev-vdW-DF2": -1.03, "RPBE": 0.28, "ωB97M-V": -1.45}, "agreement": "The slab's 4 methods with dispersion agree on the sign, and span 0.42 eV, or 34% of r²SCAN+rVV10's value. RPBE, without dispersion, has the opposite sign to r²SCAN+rVV10.", "zero_point_term_to_add_eV": {"r²SCAN+rVV10": 0.04}}, {"quantity": "reaction energy", "definition": "The energy of the products apart less that of the reactants apart. It's negative where the step releases energy. The surface after was relaxed from this path's end, and may not be in its lowest form.", "eV": {"r²SCAN+rVV10": -0.47, "HSE06-D3(BJ)": -0.61, "rev-vdW-DF2": -0.42, "RPBE": 0.18, "ωB97M-V": -0.59}, "agreement": "The slab's 4 methods with dispersion agree on the sign, and span 0.19 eV, or 40% of r²SCAN+rVV10's value. RPBE, without dispersion, has the opposite sign to r²SCAN+rVV10.", "zero_point_term_to_add_eV": {"r²SCAN+rVV10": -0.11}}, {"quantity": "reaction energy before anything leaves", "definition": "The energy of the path's end less that of the reactants apart.", "eV": {"r²SCAN+rVV10": -0.76, "HSE06-D3(BJ)": -0.85, "rev-vdW-DF2": -0.63, "RPBE": 0.5, "ωB97M-V": -0.84}, "agreement": "The slab's 4 methods with dispersion agree on the sign, and span 0.22 eV, or 29% of r²SCAN+rVV10's value. RPBE, without dispersion, has the opposite sign to r²SCAN+rVV10.", "zero_point_term_to_add_eV": {"r²SCAN+rVV10": -0.06}}, {"quantity": "desorption energy of what leaves", "definition": "The energy of the products apart less that of the path's end. It includes the surface's relaxation afterwards, and no barrier to it was searched for.", "eV": {"r²SCAN+rVV10": 0.29, "HSE06-D3(BJ)": 0.25, "rev-vdW-DF2": 0.21, "RPBE": -0.31, "ωB97M-V": 0.25}, "agreement": "The slab's 4 methods with dispersion agree on the sign, and span 0.08 eV, or 28% of r²SCAN+rVV10's value. RPBE, without dispersion, has the opposite sign to r²SCAN+rVV10.", "zero_point_term_to_add_eV": {"r²SCAN+rVV10": -0.06}}], "rate_constants": {"about": "log₁₀ of rates in s⁻¹ over one saddle at one site, by harmonic transition-state theory. Each takes its method's energies, and r²SCAN+rVV10's quantum vibrations of the atoms that the zero-point terms cover, with those under 50 cm⁻¹ raised to that. The spread is that of the methods with dispersion. It isn't the whole error, since tunnelling, other paths, anharmonic motion and the other atoms' entropy are left out. None is given where a barrier is too low for the theory, or from a molecule that the method binds by under 3kT. They haven't been checked against measurements, and aren't rates of growth or etching.", "tables": [{"of": "From the gas over the saddle. It's for a free site and an ideal gas at 1 Torr, and holds while adsorbed molecules mostly desorb again. None is given where they would mostly fill the site.", "rates": [{"celsius": 300, "log10_per_second": {"r²SCAN+rVV10": null, "HSE06-D3(BJ)": null, "rev-vdW-DF2": 4.0, "RPBE": -6.9, "ωB97M-V": null}}, {"celsius": 400, "log10_per_second": {"r²SCAN+rVV10": null, "HSE06-D3(BJ)": null, "rev-vdW-DF2": 3.5, "RPBE": -5.8, "ωB97M-V": null}}]}, {"of": "From the path's start over the saddle. The molecule can desorb instead, so this doesn't rank gases by how readily they react.", "rates": [{"celsius": 100, "log10_per_second": {"r²SCAN+rVV10": 4.8, "HSE06-D3(BJ)": 3.9, "rev-vdW-DF2": 5.7, "RPBE": null, "ωB97M-V": 2.4}, "spread_in_decades": 3.3}, {"celsius": 200, "log10_per_second": {"r²SCAN+rVV10": 6.5, "HSE06-D3(BJ)": 5.8, "rev-vdW-DF2": 7.2, "RPBE": null, "ωB97M-V": 4.6}, "spread_in_decades": 2.6}, {"celsius": 300, "log10_per_second": {"r²SCAN+rVV10": 7.6, "HSE06-D3(BJ)": 7.0, "rev-vdW-DF2": 8.2, "RPBE": null, "ωB97M-V": 6.0}, "spread_in_decades": 2.2}, {"celsius": 400, "log10_per_second": {"r²SCAN+rVV10": 8.4, "HSE06-D3(BJ)": 7.9, "rev-vdW-DF2": 8.9, "RPBE": null, "ωB97M-V": 7.1}, "spread_in_decades": 1.8}]}, {"of": "Backwards from the path's end over the saddle. The molecule can desorb instead, so this doesn't rank gases by how readily they react.", "rates": [{"celsius": 100, "log10_per_second": {"r²SCAN+rVV10": 9.7, "HSE06-D3(BJ)": 9.3, "rev-vdW-DF2": 9.6, "RPBE": null, "ωB97M-V": 9.1}, "spread_in_decades": 0.6}, {"celsius": 200, "log10_per_second": {"r²SCAN+rVV10": 10.3, "HSE06-D3(BJ)": 9.9, "rev-vdW-DF2": 10.2, "RPBE": null, "ωB97M-V": 9.8}, "spread_in_decades": 0.5}, {"celsius": 300, "log10_per_second": {"r²SCAN+rVV10": 10.7, "HSE06-D3(BJ)": 10.4, "rev-vdW-DF2": 10.6, "RPBE": null, "ωB97M-V": 10.3}, "spread_in_decades": 0.4}, {"celsius": 400, "log10_per_second": {"r²SCAN+rVV10": 10.9, "HSE06-D3(BJ)": 10.7, "rev-vdW-DF2": null, "RPBE": null, "ωB97M-V": 10.6}}]}]}, "notes": ["A separate search over sites and conformers found no product of this equation alone that lies more than 0.05 eV below this path's."], "states": {"about": "All of these are r²SCAN+rVV10's, unless a key names another method. An atom's number is its place in the cell, and a bonded neighbour is any atom within about 1.3 times the sum of the covalent radii, which at a saddle can be a mere contact. Energies count from the surface before the step, with any arriving gas far away. An imaginary wavenumber is from DFT's curvature along a direction that the optimiser's model gave, so its size is a lower limit. Stiff vibrations are the harmonic ones above 1300 cm⁻¹, of the atoms around the reacting bonds alone. Bader's charges are left out where their basins were doubtful, and on a slab with covalent bonds between like atoms, where their signs can mislead. Löwdin's are on another scale, and are too positive by the electrons that their orbitals miss, as their mean shows. A slab's gap and edges are those of the whole thin slab at its k-points, surface states and underside included, so they aren't the material's own. Those points omit Γ, so they can overstate even the slab's gap, and serve only to compare states. Where a molecule has no bound empty level, its LUMO is a state of its box. The dipole is the whole cell's, and is positive where its positive end is on top.", "in_order": [{"state": "the surface before the step", "is": "a minimum", "lengths_Å": {"O83–H84": 0.96}, "stiff_vibrations_per_cm": [3814], "bonded_neighbours_Å": {"O83": "H84 0.96, Si56 1.67", "H84": "O83 0.96"}, "loewdin_charges_e": {"O83": -0.75, "H84": 0.43, "mean of all atoms": 0.04}, "gap_eV": {"r²SCAN+rVV10": 1.54, "HSE06-D3(BJ)": 1.99}, "band_edges_from_the_vacuum_eV": {"r²SCAN+rVV10": {"highest_filled": -4.92, "lowest_empty": -3.38}, "HSE06-D3(BJ)": {"highest_filled": -5.22, "lowest_empty": -3.23}}, "dipole_e_Å": 0.22}, {"state": "the arriving gas", "is": "a molecule of HfCl₄", "lengths_Å": {"Hf85–Cl87": 2.3}, "bonded_neighbours_Å": {"Hf85": "Cl87 2.30, Cl86 2.30, Cl88 2.30, Cl89 2.30", "Cl87": "Hf85 2.30"}, "loewdin_charges_e": {"Hf85": 1.18, "Cl87": -0.25, "mean of all atoms": 0.04}, "homo_lumo_gap_eV": {"r²SCAN+rVV10": 5.88, "HSE06-D3(BJ)": 6.82}}, {"state": "the path's start", "is": "a minimum", "energy_eV": -1.23, "lengths_Å": {"H84–Cl87": 2.52, "Hf85–O83": 2.35, "O83–H84": 0.97, "Hf85–Cl87": 2.39}, "stiff_vibrations_per_cm": [3662], "bonded_neighbours_Å": {"O83": "H84 0.97, Si56 1.73, Hf85 2.35", "H84": "O83 0.97", "Hf85": "Cl89 2.33, Cl88 2.35, Cl86 2.39, Cl87 2.39, O73 2.35, O83 2.35", "Cl87": "Hf85 2.39"}, "loewdin_charges_e": {"O83": -0.69, "H84": 0.42, "Hf85": 1.2, "Cl87": -0.35, "mean of all atoms": 0.04}, "gap_eV": {"r²SCAN+rVV10": 1.55, "HSE06-D3(BJ)": 1.99}, "dipole_e_Å": -0.55, "other_bonds_since_the_reactants": "O73–Hf85 formed"}, {"state": "the saddle", "is": "a saddle", "energy_eV": -0.51, "lengths_Å": {"H84–Cl87": 1.39, "Hf85–O83": 2.05, "O83–H84": 1.5, "Hf85–Cl87": 2.74}, "angles_deg": {"O83–H84–Cl87": 147, "Hf85–Cl87–H84": 61, "H84–O83–Hf85": 83, "Cl87–Hf85–O83": 69}, "imaginary_wavenumber_per_cm": 274, "stiff_vibrations_per_cm": [1746], "bonded_neighbours_Å": {"O83": "Si56 1.67, Hf85 2.05", "H84": "Cl87 1.39", "Hf85": "O83 2.05, O73 2.34, Cl86 2.32, Cl89 2.33, Cl88 2.38, Cl87 2.74", "Cl87": "H84 1.39, Hf85 2.74"}, "loewdin_charges_e": {"O83": -0.74, "H84": 0.27, "Hf85": 1.24, "Cl87": -0.17, "mean of all atoms": 0.04}, "gap_eV": {"r²SCAN+rVV10": 1.56, "HSE06-D3(BJ)": 2.0}, "dipole_e_Å": -0.47, "other_bonds_since_the_reactants": "O73–Hf85 formed"}, {"state": "the path's end", "is": "a minimum", "energy_eV": -0.76, "lengths_Å": {"H84–Cl87": 1.31, "Hf85–O83": 1.96, "O83–H84": 2.91, "Hf85–Cl87": 2.85}, "stiff_vibrations_per_cm": [2537], "bonded_neighbours_Å": {"O83": "Si56 1.64, Hf85 1.96", "H84": "Cl87 1.31", "Hf85": "O83 1.96, O73 2.37, Cl86 2.33, Cl89 2.34, Cl88 2.42, Cl87 2.85", "Cl87": "H84 1.31, Hf85 2.85"}, "loewdin_charges_e": {"O83": -0.73, "H84": 0.25, "Hf85": 1.25, "Cl87": -0.07, "mean of all atoms": 0.04}, "gap_eV": {"r²SCAN+rVV10": 1.55, "HSE06-D3(BJ)": 1.99}, "dipole_e_Å": -0.57, "other_bonds_since_the_reactants": "O73–Hf85 formed"}, {"state": "the surface after the step", "is": "a minimum", "lengths_Å": {"Hf85–O83": 1.92}, "bonded_neighbours_Å": {"O83": "Si56 1.65, Hf85 1.92", "Hf85": "O83 1.92, O73 2.44, Cl89 2.33, Cl86 2.34, Cl88 2.36"}, "loewdin_charges_e": {"O83": -0.71, "Hf85": 1.3, "mean of all atoms": 0.04}, "gap_eV": {"r²SCAN+rVV10": 1.55, "HSE06-D3(BJ)": 1.99}, "band_edges_from_the_vacuum_eV": {"r²SCAN+rVV10": {"highest_filled": -5.91, "lowest_empty": -4.36}, "HSE06-D3(BJ)": {"highest_filled": -6.21, "lowest_empty": -4.22}}, "dipole_e_Å": -0.43, "other_bonds_since_the_reactants": "O73–Hf85 formed"}, {"state": "the leaving gas", "is": "a molecule of HCl", "lengths_Å": {"H84–Cl87": 1.28}, "stiff_vibrations_per_cm": [2971], "bonded_neighbours_Å": {"H84": "Cl87 1.28", "Cl87": "H84 1.28"}, "loewdin_charges_e": {"H84": 0.28, "Cl87": -0.19, "mean of all atoms": 0.05}, "homo_lumo_gap_eV": {"r²SCAN+rVV10": 7.77, "HSE06-D3(BJ)": 8.29}}]}, "structures": {"about": "Positions in Å of the reacting groups and the atoms that hold them, with the vacuum along +z. The slab is periodic in its plane, so two bonded atoms may be printed a cell apart. The minima and saddles are r²SCAN+rVV10's.", "the path's start": "Si56 11.50 2.16 14.93; O73 13.69 5.20 16.52; O83 11.42 2.51 16.62; H84 11.82 1.77 17.11; Hf85 12.11 4.28 18.00; Cl86 10.67 5.35 16.42; Cl87 13.82 2.64 18.37; Cl88 12.89 6.09 19.27; Cl89 10.52 3.51 19.51", "the saddle": "Si56 11.53 2.19 14.99; O73 13.55 4.99 16.54; O83 11.57 2.68 16.58; H84 12.64 1.97 17.37; Hf85 11.88 4.16 17.96; Cl86 10.52 5.76 16.98; Cl87 13.60 2.07 18.37; Cl88 13.27 5.42 19.43; Cl89 10.39 3.32 19.54", "the path's end": "Si56 11.47 2.25 14.96; O73 13.44 5.01 16.50; O83 11.39 2.85 16.48; H84 13.62 1.21 17.39; Hf85 11.86 4.04 17.97; Cl86 10.42 5.82 17.55; Cl87 13.93 2.12 18.29; Cl88 13.47 5.13 19.41; Cl89 10.65 2.90 19.62"}, "run_times": ["search for the step's paths with the learned potential PET-MAD and D3(BJ) (89 atoms): 1,748 s on 16 vCPUs (Intel Xeon).", "first guesses at the step's saddles with the learned potential PET-MAD and D3(BJ) (89 atoms): 157 s on 16 vCPUs (Intel Xeon).", "searches for saddles and their ends with a learned potential, and not DFT, 3 runs (89 atoms): 9 to 46 s each on one shared H100.", "turning groups about their bonds, with no energies: 2 s on 4 vCPUs (Intel Xeon).", "relaxations with a learned potential, and not DFT, 2 runs (87 to 89 atoms): 30 to 42 s each on one shared H100.", "checks of the proposed structures with the learned potential PET-MAD and D3(BJ), 2 runs (89 atoms): 52 to 177 s each on 8 vCPUs (Intel Xeon).", "r²SCAN+rVV10 relaxation in our DFT code, with the learned potential PET-MAD choosing the steps, 10 runs (84 to 89 atoms): 30 to 113 s each on 16 vCPUs (AMD EPYC, Intel Xeon).", "r²SCAN+rVV10 single point in our DFT code, with a search for lower electronic states, 13 runs (84 to 89 atoms): 52 to 171 s each on 16 vCPUs (AMD EPYC, Intel Xeon).", "r²SCAN+rVV10 relaxation of a molecule in our DFT code, with the learned potential PET-MAD choosing the steps, 2 runs (2 to 5 atoms): 17 s each on 8 vCPUs (AMD EPYC).", "r²SCAN+rVV10 single point of a molecule in our DFT code, with a search for lower electronic states, 2 runs (2 to 5 atoms): 18 to 31 s each on 8 vCPUs (AMD EPYC).", "r²SCAN+rVV10 search for saddles and their ends in our DFT code, with the learned potential PET-MAD choosing the steps (89 atoms): 626 s on 16 vCPUs (Intel Xeon).", "search for the lowest product with the learned potential PET-MAD and D3(BJ) (89 atoms): 388 s on 16 vCPUs (AMD EPYC).", "rev-vdW-DF2 single point of a molecule in our DFT code, with a search for lower electronic states, 2 runs (2 to 5 atoms): 18 to 22 s each on 8 vCPUs (AMD EPYC).", "RPBE single point of a molecule in our DFT code, with a search for lower electronic states, 2 runs (2 to 5 atoms): 8 to 11 s each on 8 vCPUs (AMD EPYC).", "HSE06-D3(BJ) single point of a molecule in our DFT code, with a search for lower electronic states, 2 runs (2 to 5 atoms): 19 to 24 s each on 8 vCPUs (AMD EPYC, Intel Xeon).", "ωB97M-V single point of a molecule in our DFT code, with a search for lower electronic states, 2 runs (2 to 5 atoms): 49 to 55 s each on 8 vCPUs (AMD EPYC).", "rev-vdW-DF2 single point in our DFT code, with a search for lower electronic states (84 atoms): 32 s on 16 vCPUs (AMD EPYC).", "RPBE single point in our DFT code, with a search for lower electronic states (84 atoms): 43 s on 16 vCPUs (AMD EPYC).", "HSE06-D3(BJ) single point in our DFT code, with a search for lower electronic states (84 atoms): 13 s on one H200.", "ωB97M-V single point in our DFT code, with a search for lower electronic states (84 atoms): 34 s on one H200.", "rev-vdW-DF2 single points on 4 structures in our DFT code, with a search for lower electronic states (89 atoms): 250 s on 16 vCPUs (AMD EPYC).", "RPBE single points on 4 structures in our DFT code, with a search for lower electronic states (89 atoms): 158 s on 16 vCPUs (AMD EPYC).", "HSE06-D3(BJ) single points on 4 structures in our DFT code, with a search for lower electronic states (89 atoms): 71 s on one H100.", "ωB97M-V single points on 4 structures in our DFT code, with a search for lower electronic states (89 atoms): 156 s on one H200.", "r²SCAN+rVV10 force constants by finite differences in our DFT code, 5 runs (84 to 89 atoms): 129 to 923 s each on 16 vCPUs (AMD EPYC, Intel Xeon).", "r²SCAN+rVV10 force constants by finite differences in our DFT code, 2 runs (2 to 5 atoms): 43 to 82 s each on 8 vCPUs (AMD EPYC, Intel Xeon)."]}